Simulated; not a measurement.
{"formula": "MgO", "space_group": "Fm-3m", "property": "an insulator's onset of absorption, refractive index and limiting solar efficiency", "method": {"name": "an absorption spectrum, starting from the crystal as relaxed in r²SCAN", "program": "dft", "settings": {"gap": "G0W0", "wavelength": 589, "thickness": 500}, "run_in": "r²SCAN", "by_quantity": ["optical gap: r²SCAN with independent particles and G₀W₀'s gap, where absorption reaches 1 per μm", "band gap: G₀W₀ from r²SCAN", "birefringence: r²SCAN with independent particles and G₀W₀'s gap, at 589 nm; in size", "birefringence: r²SCAN with independent particles and G₀W₀'s gap, at long wavelengths; in size", "electronic permittivity: r²SCAN with independent particles and G₀W₀'s gap", "refractive index: r²SCAN with independent particles and G₀W₀'s gap, at 589 nm", "refractive index: r²SCAN with independent particles and G₀W₀'s gap, at long wavelengths"], "in_general": "Direct transitions are summed as independent particles, usually on r²SCAN's bands, and all are moved by one shift, to the chosen method's least direct gap. Excitons, local fields, phonons and spin–orbit coupling are left out. Abbe numbers are typically a quarter too high, and absorption near the edge is often only half the measured. The DFT code gives the shifted dielectric function and the gap's transitions, from few k-points, since it interpolates by k·p theory. Our own scripts work out the absorption, indices, Kane energy and a film's limiting efficiency under NREL's ASTM G173 spectrum.", "caveats": ["A shift to G₀W₀'s gap, with no excitons to draw the absorption back down, tends to make the index and its dispersion too low, most where the gap is wide."]}, "notes": ["A shift to G₀W₀'s gap, with no excitons to draw the absorption back down, tends to make the index and its dispersion too low, most where the gap is wide. Our tests of the index and the Abbe number were with HSE06's gap."], "structure": {"cell": {"a": 4.204}, "sites": [["Mg", "4a", 0, 0, 0], ["O", "4b", 0.5, 0.5, 0.5]], "relaxed_in": "r²SCAN", "starting_structure": "a measured one from the Crystallography Open Database"}, "values": {"photon_energy_at_which_absorption_reaches_1_per_μm_in_eV": 8.12, "height_of_the_onset_of_absorption_above_the_band_gap_in_eV": 0, "Kane_energy_of_the_transition_across_the_least_direct_gap_in_eV": 12.29, "spread_of_the_onset_of_absorption_between_polarisations_in_eV": 0, "absorption_coefficient_at_589_nm_in_per_μm": 0, "limiting_solar_efficiency_of_a_film_500_nm_thick_in_%": 0, "refractive_index_at_589_nm": 1.64, "refractive_index_at_589_nm_if_that_lies_below_the_direct_gap": 1.64, "long-wave_refractive_index_by_independent_particles": 1.63, "electronic_permittivity_by_independent_particles": 2.65, "birefringence_at_589_nm": 0, "birefringence_at_589_nm_if_that_lies_below_the_direct_gap": 0, "long-wave_birefringence_by_independent_particles": 0, "Abbe_number": 90.9, "band_gap_by_G₀W₀_to_which_the_spectrum_is_moved_in_eV": 8.12}, "notes_on_the_results": {"notes": ["Optical spectrum by independent particles, in the DFT code with r²SCAN, without excitons, local fields, phonons or spin–orbit coupling. Every transition is moved up by 2.43 eV, which makes the least direct gap the same as in G₀W₀ from r²SCAN, 8.12 eV. That is also its band gap.", "The transition across r²SCAN's least direct gap, at Γ, is allowed: its Kane energy 2|p|²/m is 12.29 eV, as a mean over polarisations. That is summed over the 3 transitions within about 0.03 eV of the lowest.", "Averaged over polarisations, absorption reaches 1 per μm (10⁴ cm⁻¹) at 8.12 eV, which is at the band gap of 8.12 eV, and 10 per μm at 8.46 eV. At 589 nm (2.10 eV) there is none.", "Up to 15 eV, the mean ε₂ has peaks of 3.3 at 12.1 eV and 5.4 at 14.5 eV.", "With the ions held, the mean permittivity is 2.65 in the static limit, for a long-wave index of 1.63. At 589 nm the refractive index is 1.64. The index rises by 0.0070 from 656 to 486 nm, for an Abbe number of 90.9.", "So wide a gap takes little sunlight: a film 500 nm thick would have a limiting efficiency of 0.0%."]}, "run_times": {"this_calculation": ["G₀W₀@r²SCAN quasiparticle energies with their ground state, 6 runs (2 atoms): from 3 s (5×5×5 k-mesh, 50 bands, 100 eV screening cutoff) to 25 s (3×3×3 k-mesh, 628 bands, 600 eV screening cutoff) on 4 vCPUs (Intel Xeon), summing to 53 s.", "r²SCAN single point with band energies (2 atoms, 8×8×8 k-mesh, bands at 31 k-points): 1 s on 4 vCPUs (Intel Xeon).", "r²SCAN single point with independent-particle optics, 2 runs (2 atoms, 10×10×10 k-mesh): 2 s (6 empty bands) and 2 s (1 k-point for the optics, 5 empty bands) on 4 vCPUs (Intel Xeon).", "Together these used 3.9 vCPU-minutes."]}}